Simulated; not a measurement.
{"formula": "Ti4SiB", "space_group": "P4/mcc", "property": "relaxed structure and formation energy", "method": {"name": "r²SCAN", "program": "dft", "known_error": "On alloys and other crystals with few anions or none in our tests, it missed measured formation enthalpies by 0.05 eV per atom and volumes by 1.5% on average. Its competing phases and elements may have used any of our builds. Put on one zero, their energies agreed within 0.13 meV per atom in nine of ten, but about one magnetic run in fifty ended in another state."}, "notes": ["A learned potential took the relaxation's first steps, and DFT finished it. No distortion of lower symmetry was looked for, except any that an order of spins or orbitals brings, so the crystal may be unstable against one.", "The hull is built from a list of measured and predicted phases of these elements, in the same method. Most of those were relaxed by a learned potential and then loosely by DFT, which in a few left the potential's cell as it was.", "In our tests the cohesive energies of 22 transition metals missed by 0.4 eV per atom on average, and a compound carries its elements' errors in proportion.", "The states at the Fermi level are averaged over about 0.1 eV.", "Our list of phases has no other structure of this formula, so none was compared."], "structure": {"cell": {"a": 5.907, "c": 4.829}, "sites": [["Ti", "8m", 0.1749, 0.3555, 0], ["Si", "2a", 0, 0, 0.25], ["B", "2c", 0.5, 0.5, 0.25]], "relaxed_in": "r²SCAN", "before_relaxation": {"source": "a calculated one from the Alexandria database", "space_group": "P4/mcc", "cell": {"a": 5.92, "c": 4.841}, "sites": [["Ti", "8m", 0.1753, 0.3562, 0], ["Si", "2a", 0, 0, 0.25], ["B", "2c", 0.5, 0.5, 0.25]]}}, "values": {"formation_energy_eV_per_atom": -0.565, "energy_above_hull_meV_per_atom": 104, "cohesive_energy_eV_per_atom": 5.5, "band_gap_eV": 0.0, "states_at_fermi_level_per_eV_per_atom": 0.83, "unenhanced_sommerfeld_coefficient_mJ_per_K2_per_mol_of_atoms": 1.96, "density_g_per_cm3": 4.54, "volume_Å3_per_atom": 14.04, "magnetic_order": "none", "dimensions_of_bonding": 3, "is_polar": false, "nearest_neighbours_Å": {"B–B": 2.41, "Si–Si": 2.41, "Ti–B": 2.42}, "neighbours": {"Ti": "2 B at 2.42 Å, 2 Si at 2.63 Å and 11 Ti at 2.68 to 3.31 Å", "Si": "2 Si at 2.41 Å and 8 Ti at 2.63 Å", "B": "2 B at 2.41 Å and 8 Ti at 2.42 Å"}, "lowest_mixture_of_other_formulas": [{"formula": "Ti6Si2B", "space_group": "P-62m", "share_of_atoms": 0.75, "formation_energy_eV_per_atom": -0.694, "structure_is_from": "the Materials Project"}, {"formula": "TiB", "space_group": "Pnma", "share_of_atoms": 0.167, "formation_energy_eV_per_atom": -0.893, "structure_is_from": "the Materials Project"}, {"formula": "Ti", "share_of_atoms": 0.083}], "energy_above_that_mixture_meV_per_atom": 104}, "notes_on_the_results": {"notes": ["The formation energy is relative to ω-Ti (lower in r²SCAN than its usual form), diamond Si and α-rhombohedral B.", "No lower state came from starting with parallel or opposed spins."]}, "run_times": {"relaxation_and_ground_state": ["The learned potential PET-MAD, first guess at the structure, which DFT may not use (12 atoms): 7 s on 4 vCPUs (AMD EPYC).", "r²SCAN single point, 10 runs (12 atoms): from 7 s (180 k-points, light settings) to 33 s (180 k-points, spin-polarised, light settings) on 4 vCPUs (Intel Xeon), summing to 2.9 min.", "r²SCAN single point, 2 runs (24 atoms, 90 k-points, spin-polarised, light settings): 6 to 9 s each on 16 vCPUs (Intel Xeon).", "r²SCAN relaxation (12 atoms, 250 k-points, 7 steps): 10 s on 16 vCPUs (Intel Xeon).", "r²SCAN single point with band energies (12 atoms, 250 k-points, bands at 138 k-points): 7 s on 16 vCPUs (Intel Xeon).", "Together these used 21 vCPU-minutes."]}}